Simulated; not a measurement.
{"material": "amorphous In₇₈Zn₂₂ oxide", "nominal_atomic_percent": {"In": 32.64, "O": 58.16, "Zn": 9.21}, "how_its_cells_were_made": "The learned potential PET-MAD-S 1.6 cooled 6 melts of about 98 atoms (starting temperature 3100 to 3400 K) at 69 to 75 K/ps, with its pressure corrected to DFT's, to 45% of their starting temperature, and then to 300 K in a few ps. VASP, in r²SCAN+rVV10 without spin, then relaxed each glass's atoms and volume at 0 K. Springs kept the hot anions from pairing. So fast a quench leaves more disorder than a real glass has, and the composition may really crystallise or unmix.", "cell": "Number 3 of 6. One cell's values scatter about the glass's.", "atoms_in_the_cell": {"In": 32, "O": 57, "Zn": 9}, "structure": {"method": "A learned potential's quench, last relaxed in r²SCAN+rVV10 by our DFT code.", "cubic_cell_side_angstrom": 10.875, "positions_angstrom": {"In": [[2.48, 3.24, 2.36], [2.0, 1.9, 9.63], [9.56, 2.82, 8.61], [4.81, 0.94, 4.85], [6.66, 0.82, 7.53], [5.66, 8.34, 3.62], [5.34, 7.09, 9.13], [9.54, 3.05, 2.08], [9.6, 0.1, 0.32], [0.19, 3.77, 4.75], [3.19, 7.71, 0.64], [0.32, 0.29, 3.07], [4.11, 4.24, 10.52], [0.08, 6.16, 2.5], [0.06, 7.67, 5.57], [5.92, 3.25, 2.73], [4.98, 3.84, 7.55], [6.83, 2.12, 10.61], [8.01, 5.95, 4.27], [7.59, 3.22, 5.55], [8.16, 6.22, 7.72], [2.11, 7.85, 8.51], [7.07, 9.14, 10.17], [10.09, 9.71, 7.97], [8.38, 5.43, 0.22], [7.21, 0.28, 2.78], [7.5, 8.98, 6.12], [2.71, 6.21, 4.57], [1.8, 4.5, 7.32], [1.62, 0.7, 6.56], [8.73, 8.46, 2.41], [0.87, 5.01, 10.36]], "O": [[7.07, 8.14, 8.32], [1.12, 6.09, 8.62], [1.42, 7.75, 3.93], [7.6, 3.73, 1.29], [6.48, 4.49, 4.29], [3.67, 6.24, 10.06], [8.61, 5.06, 6.08], [3.1, 10.67, 5.37], [1.32, 6.65, 0.86], [1.8, 8.86, 10.34], [3.67, 5.16, 6.18], [6.02, 5.65, 7.71], [10.52, 9.56, 1.75], [4.66, 4.53, 1.64], [10.29, 4.5, 0.82], [4.28, 7.37, 2.29], [1.0, 8.92, 7.12], [0.19, 10.67, 5.06], [9.19, 1.02, 2.27], [3.96, 7.96, 4.92], [4.83, 8.88, 10.35], [0.64, 2.39, 2.96], [2.86, 0.45, 8.31], [8.97, 4.96, 9.15], [3.46, 0.84, 0.1], [5.75, 3.47, 9.56], [2.3, 10.5, 2.46], [4.0, 2.19, 3.25], [9.48, 9.28, 9.88], [0.61, 3.4, 8.89], [6.72, 1.74, 4.19], [5.75, 10.27, 6.24], [5.39, 2.18, 6.48], [7.84, 2.55, 7.53], [0.61, 0.92, 0.01], [1.71, 4.9, 3.31], [6.27, 0.25, 9.47], [9.29, 7.93, 6.85], [3.22, 3.59, 8.62], [9.66, 7.29, 3.92], [6.0, 1.47, 1.48], [6.59, 7.29, 5.36], [8.79, 1.77, 10.24], [8.42, 10.63, 6.94], [2.24, 3.54, 0.32], [9.5, 7.06, 1.03], [9.44, 2.45, 4.97], [7.72, 9.87, 1.09], [5.15, 10.34, 3.21], [9.65, 4.69, 3.42], [10.7, 0.88, 7.74], [1.52, 2.8, 6.06], [3.98, 7.9, 7.67], [6.7, 6.69, 10.75], [7.07, 7.02, 2.65], [0.87, 5.66, 5.77], [7.7, 9.49, 3.98]], "Zn": [[4.17, 0.58, 1.89], [5.01, 6.61, 6.25], [0.01, 8.22, 0.23], [5.7, 6.21, 1.52], [4.04, 9.37, 6.48], [4.26, 10.62, 9.57], [2.63, 9.29, 3.93], [1.91, 10.51, 0.55], [9.66, 0.86, 5.91]]}}, "density": {"method": "The volume that VASP's r²SCAN+rVV10 gave after the learned potential's quench.", "known_error": "It was 4% from the measured density (root mean square) in 45 oxide glasses and dense films.", "g_per_cm3": 6.68}, "thermal_conductivity": {"method": "Calculated by the harmonic theory of Allen and Feldman, in r²SCAN+rVV10 without spin, by our plane-wave PAW DFT code. That relaxed the cell's atoms again at its volume, to 0.003 eV/Å, and found its force constants by perturbation theory, at 500 eV and Γ. They were interpolated to 4×4×4 wavevectors, with the long-ranged forces of the Born charges. A mode's diffusivity sums its couplings to the others by the heat flux, and we gave that sum's delta function a Gaussian's standard deviation of 1 meV, which is four spacings of the lower half of the modes. The modes have Bose–Einstein statistics, and the structure is frozen at every temperature. Anharmonicity, the long free paths of sound waves, any electrons' heat and a film's interfaces are left out.", "known_error": "It usually reads low, and it failed its check on films. For about 55 bulk oxide glasses at room temperature, it gave a median 0.8 of the measured value, and 0.65 to 1.1 for eight in ten. About a quarter of those were measured as diffusivities, which we multiplied by our own heat capacities. For 19 oxide and nitride films the median was 0.8 too, but that range was 0.5 to 1.6, and it predicted the changes between one laboratory's films no better than assuming none. In–Zn and In–Ga–Zn oxides read 0.45 to 0.75, and no oxide of Hf or Zr could be checked. Other temperatures are nearly unchecked, and the cold values can be much lower still, as Si₃N₄'s was at 100 K.", "cautions": ["Some of these results are doubtful; see the notes after them."], "at_300_k_w_per_m_k": 0.788, "along_x_y_and_z_at_300_k_w_per_m_k": [0.799, 0.773, 0.792], "by_temperature_w_per_m_k": {"100 K": 0.449, "150 K": 0.586, "200 K": 0.681, "250 K": 0.745, "300 K": 0.788, "400 K": 0.84, "500 K": 0.868, "600 K": 0.884}, "notes_on_the_results": {"cautions": ["In this cell, the Bragg reflections are near or over our limit for a glass, so there may be some crystalline order."]}}, "dielectric_response": {"method": "Perturbation theory in r²SCAN+rVV10 by our DFT code, on a shifted 2×2×2 mesh, with the ions' part from the harmonic modes at Γ. One soft mode can dominate that part in a cell.", "known_error": "These weren't themselves checked against measurements. In 356 oxide cells both constants were a median 2% above those of a method in VASP, whose static constant erred by about 25% against measured oxides. That one was 1.6 to 1.8 times too high for five of nine films with much La or Zr, and only 0.4 to 0.6 of the four highest measured constants, those of Nb₂O₅, SrTa₂O₆, LaLuO₃ and a bismuth borate.", "electronic_dielectric_constant": 4.51, "static_dielectric_constant": 15.7, "mean_born_charges_e": {"In": 3.24, "O": -2.15, "Zn": 2.13}}, "run_times": ["r²SCAN+rVV10 relaxation, perturbation theory with a field and Allen–Feldman sums in our DFT code (98 atoms): 701 s on 16 vCPUs (AMD EPYC)."]}